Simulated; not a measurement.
{"formula": "YBiO4", "space_group": "C2/c", "property": "relaxed structure and formation energy", "method": {"name": "r²SCAN", "program": "dft", "known_error": "On oxides and halides in our tests, it missed measured formation enthalpies by 0.07 eV per atom and volumes by 1% on average. Its competing phases and elements may have used any of our builds. Put on one zero, their energies agreed within 0.13 meV per atom in nine of ten, but about one magnetic run in fifty ended in another state."}, "notes": ["A learned potential took the relaxation's first steps, and DFT finished it. No distortion of lower symmetry was looked for, except any that an order of spins or orbitals brings, so the crystal may be unstable against one.", "The values with spin–orbit coupling rest on a further run, with no atom moved. All the others leave it out. In our tests on four compounds of Pb, formation energies lay 0.12 eV per atom below measured enthalpies on average without the coupling, and 0.03 below with it.", "The hull is built from a list of measured and predicted phases of these elements, in the same method. Most of those were relaxed by a learned potential and then loosely by DFT, which in a few left the potential's cell as it was.", "In our tests the cohesive energies of 22 transition metals missed by 0.4 eV per atom on average, and a compound carries its elements' errors in proportion.", "Without spin–orbit coupling, which lowers free atoms of Tl, Pb, Bi and Po, the cohesive energy is too high.", "A label such as O1 counts that element's sites, in the structure's order.", "The formation energy is relative to hcp Y (ferromagnetic in r²SCAN, unlike the real metal; the moments lower that metal by about 40 meV per Y atom), rhombohedral Bi and O₂ molecules.", "The gap in r²SCAN is typically 20 to 30% too narrow, by our tests."], "values": {"formation_energy_eV_per_atom": -2.203, "energy_above_hull_meV_per_atom": 0, "cohesive_energy_eV_per_atom": 5.16, "band_gap_eV": 1.23, "gap_is_direct": false, "least_direct_gap_eV": 1.34, "density_g_per_cm3": 7.59, "volume_Å3_per_atom": 13.19, "magnetic_order": "none", "formation_energy_with_spin_orbit_eV_per_atom": -2.129, "band_gap_with_spin_orbit_eV": 1.26, "least_direct_gap_with_spin_orbit_eV": 1.37, "dimensions_of_bonding": 3, "is_polar": false, "nearest_neighbours_Å": {"Bi–O": 2.03, "Y–O": 2.28}, "neighbours": {"Y": "8 O at 2.28 to 2.54 Å", "Bi": "6 O (2 at 2.03, 2 at 2.09 and 2 at 2.35 Å)", "O1": "1 Bi at 2.03 Å and 2 Y at 2.28 and 2.33 Å", "O2": "2 Bi at 2.09 and 2.35 Å and 2 Y at 2.36 and 2.54 Å"}, "shortest_distances_of_other_pairs_Å": {"Bi–Bi": 3.48, "Y–Bi": 3.63, "Y–Y": 3.74}, "lowest_mixture_of_other_formulas": [{"formula": "Y3BiO7", "space_group": "P-1", "share_of_atoms": 0.611, "formation_energy_eV_per_atom": -2.997, "structure_is_by_analogy": true}, {"formula": "BiO2", "space_group": "C2/c", "share_of_atoms": 0.333, "formation_energy_eV_per_atom": -1.1, "structure_is_from": "the Materials Project"}, {"formula": "O2", "space_group": "C2/m", "share_of_atoms": 0.056, "formation_energy_eV_per_atom": -0.028, "structure_is_from": "the Materials Project"}], "energy_above_that_mixture_meV_per_atom": -4}, "structure": {"cell": {"a": 7.217, "b": 11.112, "c": 5.237, "beta": 131.08}, "sites": [["Y", "4e", 0, 0.1353, 0.25], ["Bi", "4e", 0, 0.6034, 0.25], ["O", "8f", 0.1755, 0.2822, 0.6691], ["O", "8f", 0.2466, 0.4721, 0.2342]], "relaxed_in": "r²SCAN", "before_relaxation": {"source": "a calculated one from the Open Quantum Materials Database", "space_group": "C2/c", "cell": {"a": 7.22, "b": 11.101, "c": 5.258, "beta": 131}, "sites": [["Y", "4e", 0, 0.1346, 0.25], ["Bi", "4e", 0, 0.6043, 0.25], ["O", "8f", 0.1788, 0.279, 0.6735], ["O", "8f", 0.2474, 0.4734, 0.2387]]}}, "notes_on_the_results": {"notes": ["Through its 8 O, Y shares edges with 4 Y and 4 Bi, and corners with 4 Bi. Through its 6 O, Bi shares edges with 4 Y and 2 Bi, and corners with 4 Y.", "Another structure of this formula, one built by analogy with a form of YTaO₄, in space group P2/c, lies 4 meV per atom below the crystal, which counts as a tie, and has nearly the same volume.", "The relaxed crystal is itself among the listed phases, one built by analogy with a form of SmBiO₄.", "No moments survive from a start with parallel spins.", "The band gap is indirect, from the zone-boundary point k = (0, 1, 0) to Γ. The least direct gap lies at Γ. Here k is in the reciprocal axes of the conventional cell."]}, "run_times": {"relaxation_and_ground_state": ["The learned potential PET-MAD, first guess at the structure, which DFT may not use (12 atoms): 14 s on 4 vCPUs (Intel Xeon).", "r²SCAN single point, 3 runs (12 atoms): from 6 s (36 k-points) to 16 s (245 k-points) on 4 vCPUs (AMD EPYC), summing to 36 s.", "r²SCAN relaxation (12 atoms, 60 k-points, 7 steps): 18 s on 4 vCPUs (AMD EPYC).", "r²SCAN single point with band energies (12 atoms, 60 k-points, bands at 130 k-points): 6 s on 16 vCPUs (AMD EPYC).", "r²SCAN single point with band energies (12 atoms, 60 k-points, bands at 10 k-points): 8 s on 4 vCPUs (AMD EPYC).", "r²SCAN+SOC single point with band energies (12 atoms, 36 k-points, bands at 12 k-points): 6 s on 16 vCPUs (AMD EPYC).", "Together these used 8.3 vCPU-minutes."]}}